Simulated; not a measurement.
{"fragment": "CH", "formula": "CH", "face": "RhAl(110)", "about": "Part of a network of reactions for the thermal atomic layer deposition of RhAl on itself. The slab was cut from the crystal at rev-vdW-DF2's lattice (a = 2.990 Å), and is 6.4 Å thick, with its lowest 50% of atoms held and Al and Rh outermost. In rev-vdW-DF2 it had the lowest surface energy of 8 endings of 5 low-index faces that aren't polar, each in its smallest cell, at chemical potentials midway between those of the film's equilibria with its two neighbouring solids. In rev-vdW-DF2's tests of this slab with Cl, CO and an adatom, a finer k-mesh than the energies' moved an energy of adsorption by up to 0.04 eV (2.3%), a wider cell (where the site was the same) by 0.009 eV (0.5%), and more held layers by 0.06 eV (3.7%), where the percentages are of those energies' mean size.", "method": "Plane-wave PAW DFT. rev-vdW-DF2 made the structures and vibrations, from starts that learned potentials proposed, and r²SCAN+rVV10, optB88-vdW and RPBE are single points on those structures. optB88-vdW is close kin to rev-vdW-DF2, so their agreement shows little, and RPBE has no dispersion, so it binds large fragments too weakly. A star marks what is adsorbed. Each fragment is alone in its cell on a clean face, where a film that grows is crowded and rough. Energies are electronic, with no zero-point energy unless they say so. The slab is Al32Rh32, with its lowest 32 atoms held, in a cell of 1.01 nm² by 22.5 Å, with a dipole correction. Its k-mesh is 2×2 shifted for structures and 3×3 for energies, which are extrapolated from a Gaussian smearing of 0.2 eV. Each energy had a search for lower electronic states. rev-vdW-DF2's also tested for a magnet, and the other methods have spin only where it found one. Free molecules and solids were relaxed in rev-vdW-DF2 too, in cells and meshes of their own, and each method has one cutoff for them and the slab. Atoms count as bonded within 1.22 times the sum of their covalent radii plus 0.1 Å, and hollows of different stacking aren't told apart. Wavenumbers are with the slab held still, so by the reduced mass the stretch of a bond to one of its atoms is too low, by up to about half where that atom is much the lighter.", "search": "The learned potential PET-MAD relaxed 32 starts, which were made by docking it at random sites. It then tried 16 changes to the lowest. Another learned potential relaxed 48 more starts. DFT relaxed 3 of the proposed structures.", "known_errors": ["Against 9 binding energies of H, O and small molecules on Ru, Rh and Ir, derived from measurements, the mean absolute error was 0.33 eV (29% of the mean size) in rev-vdW-DF2, 0.49 (43%) in r²SCAN+rVV10, 0.33 (29%) in optB88-vdW and 0.29 (25%) in RPBE. In rev-vdW-DF2, all of them were too strong. RPBE's error is mostly that of NH₃ and two alkanes, which it binds too weakly or not at all. In rev-vdW-DF2, 7 differences between them of over 0.2 eV (0.61 on average) were 25% off, and 100% had the right sign. So rev-vdW-DF2 missed our pass mark (0.2 eV and 25%, with differences under 50% off and 85% right in sign). Trends between faces are barely tested. No measured case had a halogen, a precursor or a large ligand, or was on Mo or a compound.", "A random 75 early fragments were searched again, about three times as hard and from another seed. In rev-vdW-DF2 that found a state over 0.1 eV lower (3% of a mean formation energy) in 6 of them, by at most 0.8 eV. The larger ones among them had had about 50 to 65 starts on PET-MAD, where later ones have 112."], "formation_energy_eV": {"reaction": "CH4(g) → CH* + 1.5 H2(g)", "rev-vdW-DF2": 1.77, "r²SCAN+rVV10": 1.83, "optB88-vdW": 1.74, "RPBE": 2.19, "range": "0.45 eV, 24% of their mean size (0.09 eV without RPBE)", "signs": "agree"}, "in_rev-vdW-DF2": {"bonded": "C to 2 Al and 2 Rh", "bonds_to_the_slab_Å": {"C1–Al(s)": [1.96, 1.96], "C1–Rh(s)": [2.31, 2.31]}, "own_bonds_Å": {"C1–H2": 1.1}, "bader_charge_e": -1.42, "bader_charges_e": {"C1": -1.48, "H2": 0.06}, "work_function_eV": {"clean": 5.05, "with_it": 4.95}, "d_band_centre_of_the_bonded_atoms_when_clean_eV": -1.61, "largest_move_of_a_slab_atom_Å": 0.24, "wavenumbers_cm-1": "251 445 590 646 721 2990", "poses_and_their_eV_above_it_on_the_structures_mesh": [["C to 2 Al and 2 Rh", 0.0], ["C to 1 Al and 2 Rh", 0.27]], "structure_Å": "C1 0.00 0.00 0.94; H2 0.00 0.00 2.04; Al(s) 1.00 1.42 0.04; Al(s) -1.00 -1.42 0.04; Rh(s) -1.66 1.17 -0.16; Rh(s) 1.66 -1.17 -0.16"}, "run_times": ["a search for a fragment's poses with the learned potential PET-MAD (66 atoms): 52 s on 16 vCPUs (AMD EPYC).", "relaxations with a learned potential, and not DFT (66 atoms): 5 s on one shared H100.", "rev-vdW-DF2 relaxation of a slab, 4 runs (64 to 66 atoms): 21 to 312 s each on 16 vCPUs (AMD EPYC, Intel Xeon).", "rev-vdW-DF2 single point on a slab, with a search for lower electronic states, 3 runs (64 to 66 atoms): 12 to 139 s each on 16 vCPUs (AMD EPYC).", "r²SCAN+rVV10 single point on a slab, with a search for lower electronic states, 2 runs (64 to 66 atoms): 55 to 68 s each on 16 vCPUs (AMD EPYC).", "optB88-vdW single point on a slab, with a search for lower electronic states, 2 runs (64 to 66 atoms): 19 to 23 s each on 16 vCPUs (AMD EPYC).", "RPBE single point on a slab, with a search for lower electronic states, 2 runs (64 to 66 atoms): 16 to 18 s each on 16 vCPUs (AMD EPYC).", "rev-vdW-DF2 force constants of an adsorbate by finite differences in the DFT code (66 atoms): 98 s on 16 vCPUs (AMD EPYC)."]}